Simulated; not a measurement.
{"formula": "CsCrCl3", "space_group": "C2/c", "property": "electric field gradients and quadrupole couplings", "method": {"name": "r²SCAN+U+rVV10 (U = 1 eV on Cr)", "program": "dft", "known_error": "In our tests on 74 crystals, none a known magnet or with a U, 83 quadrupole couplings lay typically 10% from the measured ones, but small ones can be far off, and in four salts with nearly degenerate d orbitals Fe's Mössbauer splittings were mostly 1.6 to 3 times too large."}, "notes": ["The gradients are for atoms at rest. Vzz is the tensor's principal value of largest size. A coupling is the size of eQVzz/h, for the isotope's tabulated quadrupole moment Q (Stone, IAEA, INDC(NDS)-0833, 2021). A site's number counts its element's sites in the structure's order.", "The gradients are those of the magnetic state, whose order, uneven filling of the orbitals or slight distortion can give a site a gradient or an asymmetry that the structure's symmetry forbids. Where it makes a site's atoms differ, the largest is given. An NQR line leaves out the hyperfine field of that order, which would split it.", "The remaining notes are on the crystal's structure and ground state.", "In our tests on five chlorides and bromides, the gap in r²SCAN with a U was up to 1.5 eV too narrow.", "r²SCAN+U+rVV10 can choose the wrong magnetic order, or give one to a crystal that really has none.", "With a U, an order of the d orbitals can distort a crystal far more than it really does."], "caution": "The crystal's structure or ground state is in some doubt; see the notes after the results.", "values": {"sites": {"Cs": {"Vzz_1e21_V_per_m2": 4.51, "asymmetry": 0.01, "isotope": "133Cs", "quadrupole_coupling_size_MHz": 0.374, "highest_NQR_line_MHz": 0.08}, "Cr": {"Vzz_1e21_V_per_m2": -6.88, "asymmetry": 0.38, "isotope": "53Cr", "quadrupole_coupling_size_MHz": 25.0, "highest_NQR_line_MHz": 12.8}, "Cl1": {"Vzz_1e21_V_per_m2": -7.94, "asymmetry": 0.24, "Vzz_axis": "at 85° to its shortest bond (to Cr)", "isotope": "35Cl", "quadrupole_coupling_size_MHz": 15.7, "highest_NQR_line_MHz": 7.92}, "Cl2": {"Vzz_1e21_V_per_m2": 6.89, "asymmetry": 0.67, "Vzz_axis": "towards a neighbouring Cr", "isotope": "35Cl", "quadrupole_coupling_size_MHz": 13.6, "highest_NQR_line_MHz": 7.3}}}, "structure": {"cell": {"a": 7.249, "b": 12.278, "c": 6.157, "beta": 92.73}, "sites": [["Cs", "4e", 0, 0.3366, 0.25], ["Cr", "4a", 0, 0, 0], ["Cl", "4e", 0, 0.8464, 0.25], ["Cl", "8f", 0.2431, 0.0841, 0.218]], "relaxed_in": "r²SCAN+U+rVV10 (U = 1 eV on Cr)", "starting_structure": "a calculated one from the Materials Project"}, "ground_state": {"method": "r²SCAN+U+rVV10", "program": "dft", "energy_above_hull_meV_per_atom": 0, "magnetic_order": "antiferromagnetic"}, "notes_on_the_results": {"notes": ["By Löwdin's projections, Cl1's p orbital along the axis of Vzz holds 1.88 electrons, and the two across it 1.79 each on average; Cl2's p orbital along the axis of Vzz holds 1.77 electrons, and the two across it 1.87 each on average. These counts move charge from anions to cations, so they compare only between sites with like neighbours, and to about 0.03 electron. In our tests an imbalance of under 0.2 electron followed the gradient poorly.", "The remaining notes are on the crystal's structure and ground state.", "The crystal's relaxation began in space group C2/m with 10 atoms in the primitive cell, and didn't keep that symmetry.", "The electrons with a U may settle in several states, and this is the lowest that a search found in this cell."]}, "run_times": {"this_property": ["r²SCAN+U+rVV10 single point with electric field gradients (20 atoms, 72 k-points, spin-polarised): 47 s on 16 vCPUs (AMD EPYC).", "r²SCAN+U+rVV10 single point (20 atoms, 72 k-points, spin-polarised): 84 s on 16 vCPUs (AMD EPYC).", "Together these used 35 vCPU-minutes."]}}